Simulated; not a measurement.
{"formula": "YHfRh", "space_group": "Imma", "property": "Bader charges", "method": {"name": "r²SCAN, with Bader's analysis of the density", "program": "our DFT code", "known_error": "In our tests on over 100 crystals, our DFT code's and VASP's mean charges of an element differed by 0.01 e in the median, and by about 0.3 e at most, in perchlorates, where our DFT code's match a calculation with all the electrons."}, "notes": ["A Bader charge is not an oxidation state: in a salt it's usually smaller, and in an alloy it also counts how the atoms share the space.", "Our own script averages the atoms' charges, and gives any maximum of the density on a bond between two like atoms of a non-metal or metalloid to those atoms.", "Electrons between the atoms, as in an electride, count as an atom's unless the density has a maximum there.", "The values leave out spin–orbit coupling."], "caution": "The crystal's structure or ground state is in some doubt; see the notes after the results.", "structure": {"cell": {"a": 5.903, "b": 6.003, "c": 7.179}, "sites": [["Y", "4e", 0, 0.25, 0.6028], ["Hf", "4a", 0, 0, 0], ["Rh", "4c", 0.25, 0.25, 0.25]], "relaxed_in": "r²SCAN", "starting_structure": "a calculated one from the Alexandria database"}, "values": {"mean_charges_e": {"Y": 1.44, "Hf": 0.61, "Rh": -2.05}, "mean_basin_volumes_Å3": {"Y": 16.6, "Hf": 20.0, "Rh": 27.0}}, "ground_state": {"method": "r²SCAN", "program": "our DFT code", "energy_above_hull_meV_per_atom": 84, "magnetic_order": "none"}, "notes_on_the_results": {"notes": ["The remaining notes are on the crystal's structure and ground state.", "The crystal lies 84 meV per atom above another structure of this formula, one built by analogy with a form of TbRhSb, in space group Pnma."]}, "run_times": {"this_property": ["Our DFT code, r²SCAN single point with Bader charges (6 atoms, 9×9×9 k-mesh): 30 s on 4 vCPUs (Intel Xeon)."]}}